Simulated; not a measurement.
{"formula": "Ba2BiAs2", "space_group": "Cmmm", "property": "electric field gradients and quadrupole couplings", "method": {"name": "r²SCAN+rVV10", "program": "dft", "known_error": "In our tests on 74 crystals, 83 quadrupole couplings of various elements lay typically 10% from the measured ones, and within 25% four times in five, though small ones can be far off."}, "notes": ["The gradients are for atoms at rest. Vzz is the tensor's principal value of largest size. A coupling is the size of eQVzz/h, for the isotope's tabulated quadrupole moment Q (Stone, IAEA, INDC(NDS)-0833, 2021, and for Bi arXiv:2503.19488). The gradients are calculated with harder PAW data than usual, which can change the gradients at elements other than Bi by about a tenth.", "Spin–orbit coupling is left out, which can move the gradients at and beside Bi. In our tests it moved some heavy elements' by next to nothing, and Bi's in Bi₂Se₃ by over half."], "caution": "Some of these results are doubtful; see the notes after them.", "structure": {"cell": {"a": 4.724, "b": 14.664, "c": 4.604}, "sites": [["Ba", "4i", 0, 0.1285, 0], ["Bi", "2c", 0.5, 0, 0.5], ["As", "4j", 0, 0.2904, 0.5]], "relaxed_in": "r²SCAN+rVV10", "starting_structure": "a calculated one from the Alexandria database"}, "values": {"sites": {"Ba": {"Vzz_1e21_V_per_m2": 5.37, "asymmetry": 0.22, "isotope": "137Ba", "quadrupole_coupling_size_MHz": 30.7, "highest_NQR_line_MHz": 15.5}, "Bi": {"Vzz_1e21_V_per_m2": 139, "asymmetry": 0.18, "Vzz_axis": "along b (towards a neighbouring As)", "isotope": "209Bi", "quadrupole_coupling_size_MHz": 1417, "highest_NQR_line_MHz": 235}, "As": {"Vzz_1e21_V_per_m2": 24.2, "asymmetry": 0.91, "isotope": "75As", "quadrupole_coupling_size_MHz": 182, "highest_NQR_line_MHz": 102}}}, "ground_state": {"method": "r²SCAN+rVV10", "program": "dft", "energy_above_hull_meV_per_atom": 57, "magnetic_order": "none"}, "notes_on_the_results": {"notes": ["By Löwdin's projections, Bi's p orbital along the axis of Vzz holds 0.73 electrons, and the two across it 1.35 each on average. These counts move charge from anions to cations, so they compare only between sites with like neighbours, and to about 0.03 electron. In our tests such counts followed large changes of a gradient, but not always those of about 10%.", "At Ba and As, a coarser mesh of k-points may change the gradient by up to a quarter, or by 0.04 × 10²¹ V/m² where it is small.", "Where the asymmetry is near 1, Vzz's sign and axis say little.", "The remaining notes are on the crystal's structure and ground state.", "Another structure of this formula, one built by analogy with a form of Ba₂BiSb₂, in space group Immm, lies 30 meV per atom below the crystal.", "Spin–orbit coupling takes the ground state's density of states at the Fermi level from 0.35 to 0.24 per eV per atom."]}, "run_times": {"this_property": ["r²SCAN+rVV10 single point with electric field gradients, 2 runs (5 atoms, 800 eV cutoff): 11 s (1,200 k-points) and 39 s (2,496 k-points) on 16 vCPUs.", "r²SCAN+rVV10 single point (5 atoms, 576 k-points): 26 s on 4 vCPUs (Intel Xeon).", "Together these used 15 vCPU-minutes."]}}